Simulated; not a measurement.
{"material": "amorphous Ge₄₈As₂₀Se₃₂", "family": "selector and phase-change alloys", "design": {"base": "Ge", "second": "Se", "second_percent": 32, "third": "As", "third_percent": 20, "fourth": null, "fourth_percent": 0}, "nominal_atomic_percent": {"As": 20.0, "Ge": 48.0, "Se": 32.0}, "method": "One cell of this glass, which learned potentials quenched from the melt and DFT then relaxed. One cell's values scatter about the glass's. The melts were cooled under a load, which was chosen to bring six trial glasses near their measured densities. So fast a quench leaves more disorder than a real glass has, and the composition may really crystallise or unmix. The cells were relaxed in r²SCAN+rVV10 at one k-point, without spin, first by VASP and then more tightly by our DFT code, which moved this cell's atoms by up to 0.80 Å. The density, the neighbours, the spectrum and HSE06's levels are our DFT code's, of the cells as it left them. The moduli, the formation energy and any dielectric constant are VASP's, of the cells as VASP had left them. A cell counts as relaxed if no force is over 0.15 eV/Å. A learned potential proposes how the ions follow a strain or a field, and directions in which it slides are pinned. That can leave one cell's modulus a fifth too high. The moduli are Voigt's averages, an upper bound. Neighbours are counted within 0.4 Å of the sum of their covalent radii but not across four-membered rings, and their means are over the atoms. The mean bond length averages each kind of bond's median. The formation energy is from the elements' crystals and molecules, whose runs had their own cutoff and k-meshes, with no correction. The electrons' responses are plain r²SCAN's. The spectrum is our DFT code's, of independent electrons on a 2×2×2 mesh, with the empty bands raised by HSE06's shift. Tauc's line is fitted where α is 100,000 to 400,000 per cm. The index is at 1550 nm, from that spectrum alone. The index leaves out the defects' absorption, below the Tauc gap or under 0.25 eV in r²SCAN. A nearly gapless cell's index can be a fifth from the others'. In plain r²SCAN this cell's gap is 0.39 eV at Γ, but 0.22 eV on the spectrum's mesh, so a gap at Γ overstates its band gap.", "check_against_measurements": {"summary": "Against measurements on chalcogenide films and glasses, this method's mean error, and its root-mean-square error in a change, were: density 3% low and 4% (32 cases, and 1 with no value); Young's modulus 14% low and 20% (32 cases); index 7% high and 11% (18 cases); dielectric constant κ 4% high and 24% (8 cases, and 2 with no value); Tauc gap 22% low and 29% (27 cases). Over amorphous materials of all sorts, they were 1% high and 2% for 50 bond lengths, and 1% high and 13% for 53 coordination numbers. Between like materials the Tauc gap did no better than predicting no change. There were too few cases to judge dielectric constant κ. No formation energy or thermal conductivity was compared. The check didn't have our DFT code's relaxation, spectra and levels, so the errors with those are untested.", "properties": {"density": {"bar": "met", "least_change_taken_as_resolved": "10%"}, "Young's modulus": {"bar": "missed, with an error in a change of 20%, against a bar of 13% and 44% for predicting no change", "least_change_taken_as_resolved": "22%"}, "refractive index": {"bar": "missed, with an error in a change of 11%, against a bar of 3.5% and 22% for predicting no change", "least_change_taken_as_resolved": "13%"}, "mean bond length": {"bar": "missed, with an error in a change of 2.7% among films, against a bar of 2% and 22% for predicting no change", "least_change_taken_as_resolved": "4%"}, "mean coordination number": {"bar": "missed, with an error in a change of 13% (15% among films), against a bar of 10% and 69% for predicting no change", "least_change_taken_as_resolved": "17%"}}, "failed": {"Tauc gap, between like materials": "an error in a change of 29%, against a bar of 9% and 24% for predicting no change"}}, "atoms_in_the_cell": {"As": 20, "Ge": 48, "Se": 32}, "density_g_per_cm3": 4.923, "youngs_modulus_gpa": null, "mean_coordination": 3.18, "mean_bond_length_angstrom": 2.473, "formation_energy_ev_per_atom": -0.021, "refractive_index": null, "tauc_gap_ev": 0.471, "bulk_modulus_gpa": null, "shear_modulus_gpa": null, "hse06_gap_between_levels_at_gamma_ev": 0.577, "failures": ["It gave no response to a field. As VASP had left it, its gap in r²SCAN is under 0.25 eV on the spectrum's finer mesh, which is too narrow for a finite field, and its response is left out."], "structure_from_the_learned_potential": {"cubic_cell_side_angstrom": 13.689, "positions_angstrom": {"As": [[11.473, 6.518, 9.33], [11.781, 4.202, 13.24], [9.504, 2.761, 3.755], [7.441, 9.247, 5.771], [0.055, 6.763, 8.305], [5.083, 9.899, 9.338], [4.378, 10.387, 12.753], [4.161, 6.781, 7.382], [0.363, 11.422, 11.368], [3.801, 6.942, 9.817], [6.233, 13.16, 3.783], [1.554, 7.94, 13.421], [9.191, 9.526, 0.624], [8.208, 11.032, 7.292], [5.3, 3.005, 5.818], [8.566, 2.271, 1.526], [9.747, 10.497, 3.753], [5.558, 12.294, 9.395], [2.732, 9.161, 9.473], [7.746, 13.199, 1.849]], "Ge": [[5.525, 2.124, 10.712], [2.83, 3.13, 6.218], [0.291, 4.381, 8.737], [7.591, 3.918, 4.89], [12.366, 2.863, 7.434], [12.606, 6.525, 6.138], [6.427, 13.47, 13.382], [13.45, 8.219, 4.526], [11.391, 8.982, 9.386], [5.31, 8.977, 7.034], [4.148, 13.055, 2.447], [9.565, 4.627, 0.732], [5.951, 5.037, 7.316], [5.971, 10.757, 4.44], [3.267, 0.779, 10.993], [4.801, 12.575, 11.728], [5.975, 8.0, 10.678], [0.595, 0.909, 2.424], [10.321, 1.799, 11.568], [10.181, 12.656, 2.551], [3.835, 10.775, 1.428], [10.228, 10.724, 12.516], [11.959, 9.833, 7.144], [10.322, 11.272, 6.031], [6.821, 8.12, 13.198], [13.225, 12.165, 13.551], [4.789, 6.712, 3.006], [12.175, 13.039, 9.951], [1.706, 9.496, 1.653], [6.943, 3.309, 8.964], [2.187, 9.742, 11.85], [6.302, 3.276, 1.796], [9.19, 0.415, 4.328], [2.796, 1.072, 3.547], [3.011, 4.818, 2.927], [13.245, 4.656, 1.814], [12.814, 7.96, 12.997], [12.252, 9.776, 11.486], [10.009, 2.319, 8.329], [4.476, 2.92, 3.449], [0.159, 2.681, 12.521], [11.079, 8.111, 1.102], [13.399, 10.918, 1.987], [8.989, 9.59, 9.183], [11.83, 9.386, 3.029], [12.358, 5.982, 11.643], [13.182, 0.717, 6.129], [5.878, 4.685, 13.467]], "Se": [[12.412, 2.324, 2.433], [8.365, 11.02, 11.023], [9.142, 3.919, 9.954], [3.976, 10.546, 5.762], [11.617, 4.411, 5.721], [5.743, 9.631, 2.318], [10.641, 13.678, 6.217], [7.982, 5.727, 12.756], [10.266, 6.27, 2.349], [4.57, 0.961, 0.688], [1.869, 4.024, 0.982], [9.758, 0.259, 9.585], [7.831, 7.473, 9.232], [10.653, 7.929, 6.286], [0.778, 4.875, 11.111], [1.839, 7.89, 3.399], [4.574, 4.179, 11.592], [10.971, 13.0, 13.146], [12.686, 1.742, 10.498], [1.169, 0.139, 0.211], [1.485, 4.513, 4.804], [2.472, 0.745, 5.871], [3.298, 12.987, 8.99], [2.51, 3.49, 8.537], [13.663, 12.598, 3.64], [13.569, 12.831, 7.944], [4.716, 6.716, 0.461], [6.98, 5.375, 2.905], [0.438, 9.774, 6.207], [7.375, 1.679, 12.255], [7.897, 1.962, 7.175], [8.023, 5.731, 6.35]]}}, "structure_relaxed_by_dft": {"cubic_cell_side_angstrom": 13.633, "positions_angstrom": {"As": [[11.454, 6.356, 9.372], [11.9, 3.89, 13.1], [9.476, 3.033, 3.788], [7.295, 9.212, 5.891], [0.042, 6.873, 8.325], [4.809, 10.036, 9.19], [4.309, 10.403, 12.672], [4.009, 6.826, 7.094], [0.26, 11.274, 11.446], [3.475, 7.058, 9.483], [6.188, 13.088, 3.875], [1.613, 7.793, 13.422], [9.147, 9.162, 0.842], [8.038, 11.04, 7.378], [5.443, 2.977, 5.552], [8.802, 2.579, 1.46], [9.704, 10.471, 3.695], [5.156, 12.489, 9.371], [2.464, 9.322, 9.38], [7.707, 13.401, 1.993]], "Ge": [[5.391, 2.293, 10.608], [2.976, 3.184, 5.936], [0.576, 4.501, 8.594], [7.476, 4.205, 4.675], [12.561, 2.766, 7.685], [12.484, 6.489, 6.204], [6.326, 13.426, 13.492], [13.38, 8.125, 4.586], [11.217, 8.851, 9.419], [5.053, 9.058, 6.907], [4.036, 12.824, 2.625], [9.872, 4.651, 0.613], [5.801, 5.008, 7.198], [6.008, 10.693, 4.367], [3.144, 1.023, 11.083], [4.604, 12.666, 11.81], [5.565, 8.084, 10.628], [0.54, 0.866, 2.496], [9.767, 1.833, 11.401], [10.088, 12.751, 2.67], [3.933, 10.614, 1.468], [10.087, 10.488, 12.68], [11.76, 9.774, 7.156], [10.142, 11.27, 6.042], [7.357, 8.138, 12.879], [13.158, 11.967, 0.03], [4.623, 6.672, 2.767], [12.032, 13.191, 10.184], [1.831, 9.305, 1.772], [6.831, 3.3, 8.811], [2.126, 9.655, 11.869], [6.554, 3.583, 1.623], [8.9, 0.71, 4.421], [2.708, 0.978, 3.665], [3.273, 4.481, 2.576], [13.359, 4.561, 1.564], [12.835, 7.764, 12.995], [12.117, 9.614, 11.55], [9.898, 1.958, 8.023], [4.678, 2.522, 3.063], [0.751, 2.41, 12.025], [11.169, 7.882, 1.234], [13.483, 10.738, 2.104], [8.809, 9.495, 9.246], [11.808, 9.298, 3.09], [12.447, 5.757, 11.619], [13.307, 0.647, 6.347], [6.208, 4.941, 13.217]], "Se": [[12.411, 2.378, 2.502], [8.197, 10.825, 11.225], [9.074, 3.682, 9.794], [3.843, 10.519, 5.414], [11.79, 4.273, 5.827], [6.03, 9.673, 2.19], [10.639, 0.024, 6.059], [8.486, 5.837, 12.528], [10.509, 5.976, 2.489], [4.376, 0.902, 0.901], [1.943, 3.768, 0.673], [9.594, 0.044, 9.557], [7.539, 7.478, 9.23], [10.492, 7.84, 6.287], [1.019, 4.817, 10.97], [1.839, 7.708, 3.543], [4.805, 4.519, 11.386], [10.801, 12.692, 13.597], [12.52, 1.95, 10.291], [1.063, 0.093, 0.28], [1.599, 4.378, 4.437], [2.464, 0.809, 6.057], [2.817, 13.071, 9.234], [2.851, 3.742, 8.26], [13.407, 12.527, 3.673], [13.247, 12.61, 8.135], [5.077, 6.973, 0.279], [6.997, 5.706, 2.811], [0.308, 9.815, 6.191], [7.165, 1.747, 12.242], [7.604, 1.675, 7.151], [7.985, 5.669, 6.441]]}}, "structure_as_vasp_had_left_it": {"cubic_cell_side_angstrom": 13.664, "positions_angstrom": {"As": [[11.451, 6.443, 9.355], [11.816, 4.2, 13.261], [9.563, 2.835, 3.74], [7.402, 9.205, 5.788], [0.059, 6.867, 8.368], [4.971, 9.926, 9.192], [4.386, 10.384, 12.672], [4.077, 6.773, 7.131], [0.341, 11.345, 11.39], [3.605, 6.972, 9.549], [6.315, 13.143, 3.776], [1.626, 7.841, 13.385], [9.204, 9.248, 0.715], [8.104, 11.026, 7.317], [5.364, 2.985, 5.715], [8.641, 2.324, 1.504], [9.755, 10.507, 3.676], [5.323, 12.373, 9.277], [2.61, 9.256, 9.379], [7.782, 13.328, 1.829]], "Ge": [[5.376, 2.221, 10.643], [2.907, 3.215, 6.128], [0.432, 4.475, 8.718], [7.59, 3.985, 4.805], [12.488, 2.834, 7.567], [12.585, 6.525, 6.19], [6.397, 13.413, 13.361], [13.471, 8.207, 4.585], [11.291, 8.934, 9.396], [5.186, 8.99, 6.89], [4.179, 12.959, 2.486], [9.605, 4.62, 0.742], [5.924, 5.061, 7.216], [6.055, 10.734, 4.346], [3.136, 0.853, 11.02], [4.72, 12.598, 11.676], [5.733, 7.998, 10.634], [0.649, 0.893, 2.41], [9.861, 1.889, 11.416], [10.18, 12.758, 2.622], [3.943, 10.699, 1.419], [10.143, 10.581, 12.606], [11.862, 9.817, 7.142], [10.227, 11.271, 6.022], [7.07, 8.105, 13.079], [13.233, 12.056, 13.606], [4.771, 6.746, 3.028], [12.077, 13.175, 10.124], [1.822, 9.388, 1.682], [6.809, 3.319, 8.874], [2.196, 9.697, 11.838], [6.395, 3.372, 1.796], [9.052, 0.55, 4.41], [2.808, 0.985, 3.618], [3.146, 4.747, 2.853], [13.341, 4.641, 1.788], [12.872, 7.916, 13.001], [12.19, 9.725, 11.51], [9.924, 2.074, 8.11], [4.526, 2.805, 3.372], [0.044, 2.625, 12.373], [11.194, 7.971, 1.195], [13.5, 10.811, 2.032], [8.88, 9.542, 9.225], [11.866, 9.344, 3.076], [12.379, 5.944, 11.644], [13.312, 0.717, 6.227], [5.933, 4.768, 13.44]], "Se": [[12.449, 2.313, 2.346], [8.245, 10.912, 11.151], [9.073, 3.777, 9.812], [3.938, 10.527, 5.489], [11.745, 4.355, 5.763], [6.028, 9.724, 2.159], [10.677, 13.659, 6.135], [8.104, 5.718, 12.668], [10.428, 6.102, 2.451], [4.485, 0.893, 0.701], [1.959, 3.924, 0.917], [9.619, 0.118, 9.568], [7.728, 7.45, 9.268], [10.596, 7.885, 6.263], [0.842, 4.821, 11.115], [1.855, 7.781, 3.454], [4.59, 4.338, 11.569], [10.907, 12.82, 13.436], [12.443, 1.954, 10.336], [1.217, 0.058, 0.237], [1.503, 4.51, 4.694], [2.467, 0.807, 5.997], [2.976, 12.893, 9.137], [2.654, 3.59, 8.467], [13.572, 12.586, 3.626], [13.396, 12.775, 8.092], [4.858, 6.829, 0.474], [7.017, 5.489, 2.889], [0.4, 9.854, 6.22], [7.231, 1.747, 12.201], [7.673, 1.769, 7.19], [8.081, 5.679, 6.413]]}}, "electronic_dielectric_constant": null, "notes_on_the_results": {"why_null": "Values of refractive_index that aren't known to be sound are left out. Values of youngs_modulus_gpa, bulk_modulus_gpa and shear_modulus_gpa that aren't known to be sound are left out."}, "run_times": ["melt and quench on a learned NEP in LAMMPS, and an anneal on PET-MAD-S 1.6, 6 runs (100 atoms): 1,179 to 1,798 s each on 4 vCPUs (AMD EPYC).", "r²SCAN+rVV10 relaxation in our DFT code, 6 runs (100 atoms): 58 to 167 s each on 8 vCPUs (AMD EPYC).", "r²SCAN optical spectrum and HSE06 levels in our DFT code, 6 runs (100 atoms): 101 to 230 s each on 16 vCPUs (AMD EPYC, Intel Xeon)."]}